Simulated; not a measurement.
{"formula": "Ta4MoIr5", "space_group": "P4/mmm", "property": "Mössbauer parameters", "of": {"nucleus": "193Ir"}, "method": {"name": "r²SCAN", "program": "dft", "known_error": "These runs use's own PAW data, which differ from the ground state's."}, "notes": ["Spin–orbit coupling is left out, which can move the gradients at and beside Ta and Ir. In our tests it moved some heavy elements' by next to nothing, and Bi's in Bi₂Se₃ by over half."], "caution": "Some of these results are doubtful; see the notes after them.", "structure": {"cell": {"a": 2.842, "c": 19.322}, "sites": [["Ta", "2g", 0, 0, 0.1992], ["Ta", "2g", 0, 0, 0.3996], ["Mo", "1a", 0, 0, 0], ["Ir", "1d", 0.5, 0.5, 0.5], ["Ir", "2h", 0.5, 0.5, 0.0969], ["Ir", "2h", 0.5, 0.5, 0.2996]], "relaxed_in": "r²SCAN", "starting_structure": "a calculated one from the Alexandria database"}, "values": {"sites": {"Ir1": {"isomer_shift_mm_per_s": 0.96, "quadrupole_splitting_mm_per_s": 0.73, "Vzz_1e21_V_per_m2": 4.71, "asymmetry": 0, "Vzz_axis": "along c"}, "Ir2": {"isomer_shift_mm_per_s": 0.9, "quadrupole_splitting_mm_per_s": -0.28, "Vzz_1e21_V_per_m2": -1.84, "asymmetry": 0, "Vzz_axis": "along c"}, "Ir3": {"isomer_shift_mm_per_s": 0.95, "quadrupole_splitting_mm_per_s": 0.34, "Vzz_1e21_V_per_m2": 2.21, "asymmetry": 0, "Vzz_axis": "along c"}}, "mean_isomer_shift_mm_per_s": 0.93}, "ground_state": {"method": "r²SCAN", "program": "dft", "energy_above_hull_meV_per_atom": 52, "magnetic_order": "none"}, "notes_on_the_results": {"notes": ["The parameters are for atoms at rest. Velocities are for the γ ray of 73 keV. The splitting has the sign of eQVzz, for the ground level's tabulated quadrupole moment Q of +751 mb (Stone, IAEA, INDC(NDS)-0833, 2021). A site's number counts its element's sites in the structure's order.", "At Ir2, a coarser mesh of k-points changes the quadrupole splitting by 0.03 mm/s.", "At Ir3, a coarser mesh of k-points changes the quadrupole splitting by 0.02 mm/s.", "By Löwdin's projections in the DFT code, Ir1's d orbitals hold 7.92 electrons, and dxy + dx²−y² − (dxz + dyz)/2 − dz² is +0.01, with z along the axis of Vzz; Ir2's d orbitals hold 7.88 electrons, and dxy + dx²−y² − (dxz + dyz)/2 − dz² is 0.00, with z along the axis of Vzz; Ir3's d orbitals hold 7.91 electrons, and dxy + dx²−y² − (dxz + dyz)/2 − dz² is +0.01, with z along the axis of Vzz. These counts move charge from anions to cations, so they compare only between sites with like neighbours, and to about 0.03 electron. A positive imbalance makes Vzz more positive, but uneven p orbitals, which aren't counted, often outweigh it.", "The isomer shift is against Ir metal, from the density at the nucleus by a straight line that is fitted to the measured shifts of 7 sites. So few sites make the known error itself unsure, and five of them are complex ions, which we calculated in salts of our own choice."]}, "run_times": {"this_property": ["r²SCAN single point with electric field gradients (10 atoms, 2,400 k-points): 1.8 min on 4 vCPUs (Intel Xeon).", "r²SCAN single point with electric field gradients on a coarser k-mesh as a check (10 atoms, 1,296 k-points): 2.1 min on 4 vCPUs (Intel Xeon).", "r²SCAN single point (10 atoms, 576 k-points): 26 s on 4 vCPUs (AMD EPYC).", "Together these used 17 vCPU-minutes."]}}